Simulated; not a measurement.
{"formula": "LaMnCo2", "space_group": "Pmmn", "property": "magnetocrystalline anisotropy and orbital moments", "method": {"name": "r²SCAN with spin–orbit coupling, in the projected form, by second variation, summed by tetrahedra, without the spins' canting", "program": "dft", "known_error": "On 20 ferromagnetic metals in our tests, given their measured structures and orders, it had the measured easy direction for 16 and the anisotropy constant within a factor of two for 10, but another order can reverse its sign. r²SCAN has no unique form for spins that can tilt. On 60 random magnets with small cells, in the DFT code but with smearing, older PAW data and coarser k-meshes, the spin–orbit part in its multicollinear form, which we trust less, differed from the projected form's by a median of 21%, and had the other sign for 6."}, "notes": ["These values belong to the calculated collinear order, which may well not be the real one, and another order would have others.", "The anisotropy field is 2K/M, the magnetic hardness is √(K/μ₀M²), and the bound on the energy product is for a coercivity as large as that field.", "The anisotropy is for 0 K, and includes the dipolar energy. We haven't tested the orbital moments against measurements.", "The remaining notes are on the crystal's structure and ground state.", "r²SCAN puts the magnetic metals Cr, Fe and Co too low in energy beside many of their compounds, so one that has been made can seem unstable, most of all where that element is among its competing phases.", "r²SCAN can give a metal moments that are too large, or that the real one lacks, and can choose the wrong order."], "caution": "Some of these results are doubtful; see the notes after them.", "values": {"anisotropy_constant_MJ_per_m3": 0.15, "anisotropy_energy_meV_per_magnetic_atom": 0.024, "easy_axis": "a", "hard_axis": "b", "direction_is_clear_of_the_k_point_error": true, "anisotropy_field_T": 0.4, "magnetic_hardness_parameter": 0.46, "bound_on_the_energy_product_kJ_per_m3": 171, "spin_magnetisation_T": 0.94, "orbital_moments_μB": {"spins along a": {"La": -0.027, "Mn": 0.0, "Co": 0.082}, "spins along c": {"La": -0.012, "Mn": 0.026, "Co": 0.065}}}, "structure": {"origin_choice": 2, "cell": {"a": 4.129, "b": 6.656, "c": 5.621}, "sites": [["La", "2a", 0.25, 0.25, 0.127], ["Mn", "2b", 0.25, 0.75, 0.3298], ["Co", "4e", 0.25, 0.068, 0.5778]], "relaxed_in": "r²SCAN", "starting_structure": "a calculated one from the Alexandria database"}, "ground_state": {"method": "r²SCAN", "program": "dft", "energy_above_hull_meV_per_atom": 194, "magnetic_order": "ferromagnetic"}, "notes_on_the_results": {"notes": ["Spin–orbit coupling is added to the collinear state by second variation. In r²SCAN the spin moments within atomic spheres are La −0.18, Mn 3.44, Co 1.69 μB. The magnetic atoms are taken to be those of Mn and Co.", "The easiest direction is a. Spins along c cost 0.0238 meV per magnetic atom more, and along b, the hardest, 0.1142. The barrier between the first two is K = 0.148 MJ/m³, to within about 0.026 from the k-points and how they are summed.", "In meV per magnetic atom, the energy along c less that along a is made of −0.036 from spin–orbit coupling in second variation with smearing, −0.004 from removing the smearing and +0.064 from the dipolar fields between the atoms (without a sample's shape). Half the change in each element's spin–orbit energy is La +0.049, Mn −0.133, Co +0.047. That splits what two elements cause together equally between them, and would add up to the first part if second order were exact.", "Orbital moments are means over a site's atoms, projected on orthogonalised (Löwdin) atomic orbitals, in second variation, and positive where parallel to the atom's spin.", "The elements' parts nearly cancel, so second variation may be far off a self-consistent result.", "The dipolar part is summed over the spin density of the run without spin–orbit coupling. It leaves out each atom's field on itself, taking an atom to be all the points that lie nearest to it. With touching spheres as the atoms, it would be +0.061 meV per magnetic atom, in place of +0.064.", "In its projected form, r²SCAN sees the spin density only along the direction that is being tested, so a tilt of the spins away from that direction has no exchange field. Symmetry lets the spins cant when they lie along some of these directions. The projected form leaves out the energy of that canting, which can exceed the whole anisotropy, and reverse its sign.", "The finest k-mesh has 2,592 points. The directions' energies are summed on it by tetrahedra, which have no smearing but converge more slowly with the k-mesh. The density, the spin and orbital moments and the elements' shares have a Gaussian smearing of 0.1 eV. The PAW data and the cutoff, of 561 eV, are the defaults of the DFT code."]}, "run_times": {"this_property": ["r²SCAN single point (8 atoms, 324 k-points, spin-polarised): 49 s on 4 vCPUs (Intel Xeon).", "NumPy and SciPy, dipolar sum over the spin density: 6 s on 4 vCPUs (Intel Xeon).", "r²SCAN single point with force-theorem magnetic anisotropy, continued from the converged state (8 atoms, 324 k-points, 2,592-point k-mesh for the non-self-consistent bands, spin-polarised): 8.7 min on 4 vCPUs (Intel Xeon).", "Together these used 38 vCPU-minutes."]}}